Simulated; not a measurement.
{"series": "On InF₃(01-12), SiCl₄ hands one Cl after another to one In atom", "what_changes": "the number that the atom has already", "about": "These values are gathered from the members' own records, and the series may have further members that aren't given here. A pair of members is compared in the methods that have both. The methods disagree on it if two put it in opposite orders, each by more than any stated margin, and it's otherwise too close to tell if one is within that margin. Signs are counted likewise. A percentage is null where the mean size is within the margin. Agreement between methods doesn't show that they're right.", "quantities": [{"quantity": "the barrier from the lowest earlier minimum on the surface to the saddle, in eV", "methods_and_checks": ["A model of a step in thermal atomic layer etching. Materials and reagents are varied systematically, so this pair needn't be a known or workable etch. A star marks what is bound to the surface. Each gas is the one written molecule, though some would condense or form dimers, as those of Al and Ga do strongly. Plane-wave PAW DFT on slabs in the DFT code, with no zero-point terms. A learned potential proposed the structures, r²SCAN+rVV10 converged them, and any other method is a single point on those. This sort missed our check against the temperatures at which chlorosilanes begin to exchange Cl for F on fluoride powders, which tests only an order. Over 14 cases, the path's highest point over the free reagent in r²SCAN+rVV10 put 16 of 22 like pairs (73%) in the measured order, where the mark was 75% and chance gives 50%. No other reagent or sort of surface was tested. Si(CH₃)₄, which doesn't react, lay above SiCl₄ on 5 of the 5 fluorides that have both values, where the mark was 5 of 6. No single step's measured barrier was found. RPBE has no dispersion term, so can put a state that dispersion binds, as it does a large adsorbed molecule, far too high. The methods' agreement is therefore also counted without it. A search with twice the effort and another seed led DFT to a highest saddle or a product over 0.1 eV lower in 8 of 28 repeated cases (by up to 1.19 eV), and to another sort of outcome in 3. On bare oxides alone, it found a lower one in 4 of 7. "], "members": [{"member": "0", "note": "F* + SiCl₄ → Cl* + SiFCl₃. Si goes to a bridging F of the same In atom.", "r²SCAN+rVV10": 0.34, "HSE06-D3(BJ)": 0.37, "rev-vdW-DF2": 0.34, "RPBE": 0.54, "ωB97M-V": 0.33}, {"member": "1", "note": "F* + SiCl₄ → Cl* + SiFCl₃. Si goes to a bridging F that isn't bonded to that In atom. DFT also followed a path whose top lies 0.11 eV lower. Other bonds have also changed by the path's end. Its own record lists a doubt.", "r²SCAN+rVV10": 0.65, "HSE06-D3(BJ)": 0.7, "rev-vdW-DF2": 0.66, "RPBE": 1.01, "ωB97M-V": 0.7}, {"member": "2", "note": "F* + SiCl₄ → Cl* + SiFCl₃. Si goes to a bridging F that isn't bonded to that In atom. The Si–F bond is already made at the path's start, so its saddle is only a later part's, and an earlier one may lie higher. Other bonds have also changed by the path's end. The forms with several ligands are from one search alone. Its starting surface may be metastable. Its own record lists a doubt.", "r²SCAN+rVV10": 1.35, "HSE06-D3(BJ)": 1.46, "rev-vdW-DF2": 1.31, "RPBE": 1.52, "ωB97M-V": 1.35}], "agreement": {"margin": 0.03, "all methods but RPBE": {"on_each_member's_sign": {"agree": 3, "disagree": 0}, "on_each_pair's_order": {"agree": 3, "disagree": 0}}, "all methods": {"on_each_member's_sign": {"agree": 3, "disagree": 0}, "on_each_pair's_order": {"agree": 3, "disagree": 0}}, "HSE06-D3(BJ) against r²SCAN+rVV10": {"on_each_member's_sign": {"agree": 3, "disagree": 0}, "on_each_pair's_order": {"agree": 3, "disagree": 0}, "mean_difference": 0.0633, "mean_absolute_difference_as_percent_of_the_mean_size": 8.1, "mean_absolute_difference_in_changes_between_members_as_percent_of_their_mean_size": 7.9}, "rev-vdW-DF2 against r²SCAN+rVV10": {"on_each_member's_sign": {"agree": 3, "disagree": 0}, "on_each_pair's_order": {"agree": 3, "disagree": 0}, "mean_difference": -0.01, "mean_absolute_difference_as_percent_of_the_mean_size": 2.1, "mean_absolute_difference_in_changes_between_members_as_percent_of_their_mean_size": 5.0}, "ωB97M-V against r²SCAN+rVV10": {"on_each_member's_sign": {"agree": 3, "disagree": 0}, "on_each_pair's_order": {"agree": 3, "disagree": 0}, "mean_difference": 0.0133, "mean_absolute_difference_as_percent_of_the_mean_size": 2.6, "mean_absolute_difference_in_changes_between_members_as_percent_of_their_mean_size": 5.9}, "RPBE against r²SCAN+rVV10": {"on_each_member's_sign": {"agree": 3, "disagree": 0}, "on_each_pair's_order": {"agree": 3, "disagree": 0}, "mean_difference": 0.243, "mean_absolute_difference_as_percent_of_the_mean_size": 31.2, "mean_absolute_difference_in_changes_between_members_as_percent_of_their_mean_size": 18.8}}}, {"quantity": "the largest rise on the whole way from the reactants to the products, any desorption included, in eV", "methods_and_checks": ["A model of a step in thermal atomic layer etching. Materials and reagents are varied systematically, so this pair needn't be a known or workable etch. A star marks what is bound to the surface. Each gas is the one written molecule, though some would condense or form dimers, as those of Al and Ga do strongly. Plane-wave PAW DFT on slabs in the DFT code, with no zero-point terms. A learned potential proposed the structures, r²SCAN+rVV10 converged them, and any other method is a single point on those. This sort missed our check against the temperatures at which chlorosilanes begin to exchange Cl for F on fluoride powders, which tests only an order. Over 14 cases, the path's highest point over the free reagent in r²SCAN+rVV10 put 16 of 22 like pairs (73%) in the measured order, where the mark was 75% and chance gives 50%. No other reagent or sort of surface was tested. Si(CH₃)₄, which doesn't react, lay above SiCl₄ on 5 of the 5 fluorides that have both values, where the mark was 5 of 6. No single step's measured barrier was found. RPBE has no dispersion term, so can put a state that dispersion binds, as it does a large adsorbed molecule, far too high. The methods' agreement is therefore also counted without it. A search with twice the effort and another seed led DFT to a highest saddle or a product over 0.1 eV lower in 8 of 28 repeated cases (by up to 1.19 eV), and to another sort of outcome in 3. On bare oxides alone, it found a lower one in 4 of 7. "], "members": [{"member": "0", "note": "F* + SiCl₄ → Cl* + SiFCl₃. Si goes to a bridging F of the same In atom. In r²SCAN+rVV10 it is the leaving molecule's desorption (with any later settling of the surface), after the exchange, from the most strongly bound state that a separate search found, into which no path was calculated. Along the path alone it's 0.34 eV.", "r²SCAN+rVV10": 0.44, "HSE06-D3(BJ)": 0.44, "rev-vdW-DF2": 0.34, "RPBE": 0.91, "ωB97M-V": 0.43}, {"member": "1", "note": "F* + SiCl₄ → Cl* + SiFCl₃. Si goes to a bridging F that isn't bonded to that In atom. DFT also followed a path whose top lies 0.11 eV lower. Other bonds have also changed by the path's end. Its path ends far above the lowest product."}, {"member": "2", "note": "F* + SiCl₄ → Cl* + SiFCl₃. Si goes to a bridging F that isn't bonded to that In atom. The Si–F bond is already made at the path's start, so its saddle is only a later part's, and an earlier one may lie higher. Other bonds have also changed by the path's end. No deeper bound state was searched for in this case. The forms with several ligands are from one search alone. Its starting surface may be metastable. Its own record lists a doubt.", "r²SCAN+rVV10": 1.35, "HSE06-D3(BJ)": 1.46, "rev-vdW-DF2": 1.31, "RPBE": 2.18, "ωB97M-V": 1.35}], "agreement": {"margin": 0.03, "all methods but RPBE": {"on_each_member's_sign": {"agree": 2, "disagree": 0}, "on_each_pair's_order": {"agree": 1, "disagree": 0}}, "all methods": {"on_each_member's_sign": {"agree": 2, "disagree": 0}, "on_each_pair's_order": {"agree": 1, "disagree": 0}}, "HSE06-D3(BJ) against r²SCAN+rVV10": {"on_each_member's_sign": {"agree": 2, "disagree": 0}, "on_each_pair's_order": {"agree": 1, "disagree": 0}, "mean_difference": 0.055, "mean_absolute_difference_as_percent_of_the_mean_size": 6.1, "mean_absolute_difference_in_changes_between_members_as_percent_of_their_mean_size": 12.1}, "rev-vdW-DF2 against r²SCAN+rVV10": {"on_each_member's_sign": {"agree": 2, "disagree": 0}, "on_each_pair's_order": {"agree": 1, "disagree": 0}, "mean_difference": -0.07, "mean_absolute_difference_as_percent_of_the_mean_size": 7.8, "mean_absolute_difference_in_changes_between_members_as_percent_of_their_mean_size": 6.6}, "ωB97M-V against r²SCAN+rVV10": {"on_each_member's_sign": {"agree": 2, "disagree": 0}, "on_each_pair's_order": {"agree": 1, "disagree": 0}, "mean_difference": -0.005, "mean_absolute_difference_as_percent_of_the_mean_size": 0.6, "mean_absolute_difference_in_changes_between_members_as_percent_of_their_mean_size": 1.1}, "RPBE against r²SCAN+rVV10": {"on_each_member's_sign": {"agree": 2, "disagree": 0}, "on_each_pair's_order": {"agree": 1, "disagree": 0}, "mean_difference": 0.65, "mean_absolute_difference_as_percent_of_the_mean_size": 72.6, "mean_absolute_difference_in_changes_between_members_as_percent_of_their_mean_size": 39.6}}}, {"quantity": "the saddle's energy from the gas, in eV", "methods_and_checks": ["A model of a step in thermal atomic layer etching. Materials and reagents are varied systematically, so this pair needn't be a known or workable etch. A star marks what is bound to the surface. Each gas is the one written molecule, though some would condense or form dimers, as those of Al and Ga do strongly. Plane-wave PAW DFT on slabs in the DFT code, with no zero-point terms. A learned potential proposed the structures, r²SCAN+rVV10 converged them, and any other method is a single point on those. This sort missed our check against the temperatures at which chlorosilanes begin to exchange Cl for F on fluoride powders, which tests only an order. Over 14 cases, the path's highest point over the free reagent in r²SCAN+rVV10 put 16 of 22 like pairs (73%) in the measured order, where the mark was 75% and chance gives 50%. No other reagent or sort of surface was tested. Si(CH₃)₄, which doesn't react, lay above SiCl₄ on 5 of the 5 fluorides that have both values, where the mark was 5 of 6. No single step's measured barrier was found. RPBE has no dispersion term, so can put a state that dispersion binds, as it does a large adsorbed molecule, far too high. The methods' agreement is therefore also counted without it. A search with twice the effort and another seed led DFT to a highest saddle or a product over 0.1 eV lower in 8 of 28 repeated cases (by up to 1.19 eV), and to another sort of outcome in 3. On bare oxides alone, it found a lower one in 4 of 7. "], "members": [{"member": "0", "note": "F* + SiCl₄ → Cl* + SiFCl₃. Si goes to a bridging F of the same In atom.", "r²SCAN+rVV10": -0.13, "HSE06-D3(BJ)": -0.1, "rev-vdW-DF2": 0.0, "RPBE": 0.91, "ωB97M-V": -0.12}, {"member": "1", "note": "F* + SiCl₄ → Cl* + SiFCl₃. Si goes to a bridging F that isn't bonded to that In atom. DFT also followed a path whose top lies 0.11 eV lower. Other bonds have also changed by the path's end. Its own record lists a doubt.", "r²SCAN+rVV10": 0.15, "HSE06-D3(BJ)": 0.21, "rev-vdW-DF2": 0.31, "RPBE": 1.41, "ωB97M-V": 0.21}, {"member": "2", "note": "F* + SiCl₄ → Cl* + SiFCl₃. Si goes to a bridging F that isn't bonded to that In atom. The Si–F bond is already made at the path's start, so its saddle is only a later part's, and an earlier one may lie higher. Other bonds have also changed by the path's end. The forms with several ligands are from one search alone. Its starting surface may be metastable. Its own record lists a doubt.", "r²SCAN+rVV10": 0.87, "HSE06-D3(BJ)": 0.95, "rev-vdW-DF2": 0.99, "RPBE": 2.18, "ωB97M-V": 0.89}], "agreement": {"margin": 0.03, "all methods but RPBE": {"on_each_member's_sign": {"agree": 2, "disagree": 0, "too_close_to_tell": 1}, "on_each_pair's_order": {"agree": 3, "disagree": 0}}, "all methods": {"on_each_member's_sign": {"agree": 2, "disagree": 1}, "on_each_pair's_order": {"agree": 3, "disagree": 0}}, "HSE06-D3(BJ) against r²SCAN+rVV10": {"on_each_member's_sign": {"agree": 3, "disagree": 0}, "on_each_pair's_order": {"agree": 3, "disagree": 0}, "mean_difference": 0.0567, "mean_absolute_difference_as_percent_of_the_mean_size": 14.8, "mean_absolute_difference_in_changes_between_members_as_percent_of_their_mean_size": 5.0}, "rev-vdW-DF2 against r²SCAN+rVV10": {"on_each_member's_sign": {"agree": 2, "disagree": 0, "too_close_to_tell": 1}, "on_each_pair's_order": {"agree": 3, "disagree": 0}, "mean_difference": 0.137, "mean_absolute_difference_as_percent_of_the_mean_size": 35.7, "mean_absolute_difference_in_changes_between_members_as_percent_of_their_mean_size": 4.0}, "ωB97M-V against r²SCAN+rVV10": {"on_each_member's_sign": {"agree": 3, "disagree": 0}, "on_each_pair's_order": {"agree": 3, "disagree": 0}, "mean_difference": 0.03, "mean_absolute_difference_as_percent_of_the_mean_size": 7.8, "mean_absolute_difference_in_changes_between_members_as_percent_of_their_mean_size": 5.0}, "RPBE against r²SCAN+rVV10": {"on_each_member's_sign": {"agree": 2, "disagree": 1}, "on_each_pair's_order": {"agree": 3, "disagree": 0}, "mean_difference": 1.2, "mean_absolute_difference_as_percent_of_the_mean_size": 313.9, "mean_absolute_difference_in_changes_between_members_as_percent_of_their_mean_size": 27.0}}}, {"quantity": "the adsorption energy, in eV", "methods_and_checks": ["A model of a step in thermal atomic layer etching. Materials and reagents are varied systematically, so this pair needn't be a known or workable etch. A star marks what is bound to the surface. Each gas is the one written molecule, though some would condense or form dimers, as those of Al and Ga do strongly. Plane-wave PAW DFT on slabs in the DFT code, with no zero-point terms. A learned potential proposed the structures, r²SCAN+rVV10 converged them, and any other method is a single point on those. This sort missed our check against the temperatures at which chlorosilanes begin to exchange Cl for F on fluoride powders, which tests only an order. Over 14 cases, the path's highest point over the free reagent in r²SCAN+rVV10 put 16 of 22 like pairs (73%) in the measured order, where the mark was 75% and chance gives 50%. No other reagent or sort of surface was tested. Si(CH₃)₄, which doesn't react, lay above SiCl₄ on 5 of the 5 fluorides that have both values, where the mark was 5 of 6. No single step's measured barrier was found. RPBE has no dispersion term, so can put a state that dispersion binds, as it does a large adsorbed molecule, far too high. The methods' agreement is therefore also counted without it. A search with twice the effort and another seed led DFT to a highest saddle or a product over 0.1 eV lower in 8 of 28 repeated cases (by up to 1.19 eV), and to another sort of outcome in 3. On bare oxides alone, it found a lower one in 4 of 7. "], "members": [{"member": "0", "note": "F* + SiCl₄ → Cl* + SiFCl₃.", "r²SCAN+rVV10": -0.47, "HSE06-D3(BJ)": -0.47, "rev-vdW-DF2": -0.34, "RPBE": 0.37, "ωB97M-V": -0.46}, {"member": "1", "note": "F* + SiCl₄ → Cl* + SiFCl₃. Its own record lists a doubt.", "r²SCAN+rVV10": -0.49, "HSE06-D3(BJ)": -0.5, "rev-vdW-DF2": -0.36, "RPBE": 0.4, "ωB97M-V": -0.49}, {"member": "2", "note": "F* + SiCl₄ → Cl* + SiFCl₃. The gas is bound as an adduct, by its Si to the surface's F. The forms with several ligands are from one search alone. Its starting surface may be metastable. Its own record lists a doubt.", "r²SCAN+rVV10": -0.48, "HSE06-D3(BJ)": -0.51, "rev-vdW-DF2": -0.32, "RPBE": 0.65, "ωB97M-V": -0.46}], "agreement": {"margin": 0.03, "all methods but RPBE": {"on_each_member's_sign": {"agree": 3, "disagree": 0}, "on_each_pair's_order": {"agree": 0, "disagree": 0, "too_close_to_tell": 3}}, "all methods": {"on_each_member's_sign": {"agree": 0, "disagree": 3}, "on_each_pair's_order": {"agree": 0, "disagree": 1, "too_close_to_tell": 2}}, "HSE06-D3(BJ) against r²SCAN+rVV10": {"on_each_member's_sign": {"agree": 3, "disagree": 0}, "on_each_pair's_order": {"agree": 0, "disagree": 0, "too_close_to_tell": 3}, "mean_difference": -0.0133, "mean_absolute_difference_as_percent_of_the_mean_size": 2.8, "mean_absolute_difference_in_changes_between_members_as_percent_of_their_mean_size": null}, "rev-vdW-DF2 against r²SCAN+rVV10": {"on_each_member's_sign": {"agree": 3, "disagree": 0}, "on_each_pair's_order": {"agree": 0, "disagree": 0, "too_close_to_tell": 3}, "mean_difference": 0.14, "mean_absolute_difference_as_percent_of_the_mean_size": 29.2, "mean_absolute_difference_in_changes_between_members_as_percent_of_their_mean_size": null}, "ωB97M-V against r²SCAN+rVV10": {"on_each_member's_sign": {"agree": 3, "disagree": 0}, "on_each_pair's_order": {"agree": 0, "disagree": 0, "too_close_to_tell": 3}, "mean_difference": 0.01, "mean_absolute_difference_as_percent_of_the_mean_size": 2.1, "mean_absolute_difference_in_changes_between_members_as_percent_of_their_mean_size": null}, "RPBE against r²SCAN+rVV10": {"on_each_member's_sign": {"agree": 0, "disagree": 3}, "on_each_pair's_order": {"agree": 0, "disagree": 0, "too_close_to_tell": 3}, "mean_difference": 0.953, "mean_absolute_difference_as_percent_of_the_mean_size": 198.6, "mean_absolute_difference_in_changes_between_members_as_percent_of_their_mean_size": null}}}, {"quantity": "the reaction energy, in eV", "methods_and_checks": ["A model of a step in thermal atomic layer etching. Materials and reagents are varied systematically, so this pair needn't be a known or workable etch. A star marks what is bound to the surface. Each gas is the one written molecule, though some would condense or form dimers, as those of Al and Ga do strongly. Plane-wave PAW DFT on slabs in the DFT code, with no zero-point terms. A learned potential proposed the structures, r²SCAN+rVV10 converged them, and any other method is a single point on those. This sort missed our check against the temperatures at which chlorosilanes begin to exchange Cl for F on fluoride powders, which tests only an order. Over 14 cases, the path's highest point over the free reagent in r²SCAN+rVV10 put 16 of 22 like pairs (73%) in the measured order, where the mark was 75% and chance gives 50%. No other reagent or sort of surface was tested. Si(CH₃)₄, which doesn't react, lay above SiCl₄ on 5 of the 5 fluorides that have both values, where the mark was 5 of 6. No single step's measured barrier was found. RPBE has no dispersion term, so can put a state that dispersion binds, as it does a large adsorbed molecule, far too high. The methods' agreement is therefore also counted without it. A search with twice the effort and another seed led DFT to a highest saddle or a product over 0.1 eV lower in 8 of 28 repeated cases (by up to 1.19 eV), and to another sort of outcome in 3. On bare oxides alone, it found a lower one in 4 of 7. "], "members": [{"member": "0", "note": "F* + SiCl₄ → Cl* + SiFCl₃.", "r²SCAN+rVV10": -0.86, "HSE06-D3(BJ)": -0.88, "rev-vdW-DF2": -0.83, "RPBE": -0.68, "ωB97M-V": -0.85}, {"member": "1", "note": "F* + SiCl₄ → Cl* + SiFCl₃. The forms with several ligands are from one search alone. The surface after is in the lowest form that was found with the ligand on that atom, and not the path's own. Its own record lists a doubt.", "r²SCAN+rVV10": -0.53, "rev-vdW-DF2": -0.52, "RPBE": -0.28, "HSE06-D3(BJ)": -0.52, "ωB97M-V": -0.52}, {"member": "2", "note": "F* + SiCl₄ → Cl* + SiFCl₃. The forms with several ligands are from one search alone. Its starting surface may be metastable. The surface after is in the lowest form that was found with the ligand on that atom, and not the path's own. In that form, 1 Cl lies under the surface, and no way there was calculated. So that state's energy isn't that of binding on top. Its own record lists a doubt. ", "r²SCAN+rVV10": -0.44, "rev-vdW-DF2": -0.43, "RPBE": -0.2, "HSE06-D3(BJ)": -0.47, "ωB97M-V": -0.48}], "agreement": {"margin": 0.03, "all methods but RPBE": {"on_each_member's_sign": {"agree": 3, "disagree": 0}, "on_each_pair's_order": {"agree": 3, "disagree": 0}}, "all methods": {"on_each_member's_sign": {"agree": 3, "disagree": 0}, "on_each_pair's_order": {"agree": 3, "disagree": 0}}, "HSE06-D3(BJ) against r²SCAN+rVV10": {"on_each_member's_sign": {"agree": 3, "disagree": 0}, "on_each_pair's_order": {"agree": 3, "disagree": 0}, "mean_difference": -0.0133, "mean_absolute_difference_as_percent_of_the_mean_size": 3.3, "mean_absolute_difference_in_changes_between_members_as_percent_of_their_mean_size": 9.5}, "rev-vdW-DF2 against r²SCAN+rVV10": {"on_each_member's_sign": {"agree": 3, "disagree": 0}, "on_each_pair's_order": {"agree": 3, "disagree": 0}, "mean_difference": 0.0167, "mean_absolute_difference_as_percent_of_the_mean_size": 2.7, "mean_absolute_difference_in_changes_between_members_as_percent_of_their_mean_size": 4.8}, "ωB97M-V against r²SCAN+rVV10": {"on_each_member's_sign": {"agree": 3, "disagree": 0}, "on_each_pair's_order": {"agree": 3, "disagree": 0}, "mean_difference": -0.00667, "mean_absolute_difference_as_percent_of_the_mean_size": 3.3, "mean_absolute_difference_in_changes_between_members_as_percent_of_their_mean_size": 11.9}, "RPBE against r²SCAN+rVV10": {"on_each_member's_sign": {"agree": 3, "disagree": 0}, "on_each_pair's_order": {"agree": 3, "disagree": 0}, "mean_difference": 0.223, "mean_absolute_difference_as_percent_of_the_mean_size": 36.6, "mean_absolute_difference_in_changes_between_members_as_percent_of_their_mean_size": 16.7}}}]}